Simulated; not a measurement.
{"formula": "GaN", "space_group": "P6_3mc", "property": "the optical frequencies, with the atoms that move in each", "method": {"name": "lattice dynamics at Γ, starting from the crystal as relaxed in r²SCAN+D4", "program": "our DFT code", "run_in": "r²SCAN+D4", "as_run": ["Our DFT code calculated the vibrations at Γ from displacements in r²SCAN+D4, for the relaxed crystal."], "in_general": "The harmonic frequencies at the zone centre of the primitive cell are calculated in the ground state's own method and magnetic order, for a metal or an insulator. They leave out the longitudinal shift, anharmonicity and the rest of the zone, so they can't show that a crystal is stable. Against 15 or more crystals' measurements, r²SCAN's and HSE06's highest frequency was typically 2 or 3% off, more if soft. Our DFT code gives the force constants, or VASP the forces on displaced atoms, from which our own scripts take them. The scripts impose the crystal's symmetry and the acoustic sum rule, and find the modes."}, "notes": ["Our DFT code calculated the vibrations at Γ from displacements in r²SCAN+D4, for the relaxed crystal."], "values": {"lowest_optical_vibration_at_Γ_in_cm⁻¹": 143, "highest_vibration_at_Γ_without_the_longitudinal_shift_in_cm⁻¹": 706}, "structure": {"cell": {"a": 3.173, "c": 5.166}, "sites": [["Ga", "2b", "1/3", "2/3", 0], ["N", "2b", "1/3", "2/3", 0.3768]], "relaxed_in": "r²SCAN+D4", "starting_structure": "a calculated one from the Materials Project"}, "notes_on_the_results": {"notes": ["Optical vibrations at Γ in cm⁻¹, each with the element that has the largest share of its kinetic energy: 143 (×2, 88% Ga), 339 (100% Ga), 538 (83% N), 562 (×2, 83% N), 572 (×2, 88% N), 706 (100% N). In a polar crystal these are the transverse frequencies.", "Each element's frequency in cm⁻¹, if one of its atoms moved in every primitive cell, all in step, with the other atoms held, as a root mean square over sites and directions: Ga 252 and N 555. That leaves out the forces between an atom and its own copies, the nearest 3.2 Å away, so an atom that moved alone could be far faster. The root mean square of all the frequencies at Γ, with the three acoustic ones as zero, is 431 cm⁻¹."]}, "run_times": {"this_calculation": ["Our DFT code, r²SCAN+D4 finite-difference Γ-point phonons with their ground state (4 atoms, 486 k-points): 18 s on 4 vCPUs (Intel Xeon)."]}}